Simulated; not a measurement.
{"title": "On bare bixbyite Y₂O₃(111), one Y atom takes 3 Cl and then 2 N₂H₄", "sort": "ligand addition", "process": "A model of a step in thermal atomic layer etching. Materials and reagents are varied systematically, so this pair needn't be a known or workable etch.", "surface": "bare bixbyite Y₂O₃(111). The reacting atom is one of the top Y atoms, chosen for its low coordination. It starts with 5 O as neighbours.", "notation": "Each energy is that of its equation's right side less the left, so it's negative where energy is released. What isn't in square brackets is a gas.", "series": [{"series": "On oxides, a metal atom takes 3 Cl and then 2 N₂H₄", "what_changes": "the surface", "here": "bare bixbyite Y₂O₃(111)"}, {"series": "On the (111) face of a bixbyite oxide, a metal atom takes 3 Cl and then 2 N₂H₄", "what_changes": "the compound", "here": "Y₂O₃"}, {"series": "On bare bixbyite Y₂O₃(111), one Y atom takes 3 Cl and then 2 of a neutral base", "what_changes": "the ligand", "here": "N₂H₄"}, {"series": "On bare bixbyite Y₂O₃(111), one Y atom takes 3 Cl and then one N₂H₄ after another", "what_changes": "their number", "here": 2}], "method": {"slab": "The slab was cut from the bulk crystal, with 3 trilayers, of which the lowest is held. Its back is bare and relaxed. For this record DFT relaxed all but the 40 held atoms of the slab's 120 (Y₄₈O₇₂), in a periodic cell of 14.97 by 14.97 Å at 120° (1.94 nm²) that is 27.5 Å high.", "dft": "Plane-wave PAW DFT in our DFT code, with a cutoff of 570 eV (around which the plane waves fade out), the Γ point alone, Gaussian smearing of 0.02 eV and a dipole correction. Each gas is one molecule in a box, at the same cutoff. Structures were converged on r²SCAN+rVV10's own forces, to 0.03 eV/Å unless a doubt says otherwise, by our optimiser, in which a learned potential only chooses the next point. Each energy is then a single point with a search for lower electronic states, magnetic ones included. The values in HSE06-D3(BJ), rev-vdW-DF2, RPBE and ωB97M-V are such single points on r²SCAN+rVV10's structures, and not those methods' own minima or saddles. RPBE has no dispersion term, so can put a state that dispersion binds, as it does a large adsorbed molecule, far too high.", "search": "Each changed surface was searched with the potential PET-MAD-S 1.6, learned from r²SCAN without spin, with D3(BJ) added, in 480 to 1008 relaxations from random starts, short hot dynamics, ligands placed anew, hops of anions and hops of protons. Only forms in which every ligand is whole and bonded to the reacting atom, and no other metal atom has moved by over 1.6 Å, were counted. Those counts include a deeper search, from new starts and with more moves of anions, for the surface with 3 Cl and 1 N₂H₄ on its Y atom and 3 H on its O atoms, the surface with 3 Cl and 2 N₂H₄ on its Y atom and 3 H on its O atoms and the surface without its Y atom and with 3 H in its place. Some of its starts had the Cl and OH where other ligands' searches had put them. The vacancy was also searched without the limit on moves, which gained 0.1 eV at most. Molecules' shapes and spins were searched with the learned potential OrbMol-v2. DFT relaxed the lowest one or few of each, and its own lowest is given. A lower form may exist.", "crystal": "The bulk crystal is Y₂O₃ in the space group Ia-3, relaxed in r²SCAN+rVV10, with a 3×3×3 mesh of k-points."}, "known_errors": ["This sort of step hasn't been checked against measurements on surfaces.", "A search with twice the effort and another seed led DFT to a form of one of the changed surfaces over 0.1 eV lower in 11 of 46 repeated cases (by up to 1.33 eV). Those repeats were made without any deeper search. On halides, slabs with 1.5 to 2.1 times the atoms changed 12 cases' energies by 0.076 eV on average (2.1% of their mean size), and by at most 0.22. VASP, on the same structures and where it found the same total moments, changed 26 cases' energies by 0.035 eV on average (1.3% of their mean size), and by at most 0.18. A finer k-mesh changed 24 cases' energies by 0.007 eV on average (0.2% of their mean size), and by at most 0.08.", "With two or more ligands on the atom, one search alone can miss a far lower form. ", "Molecules and crystals passed our check of the changes between like cases, against measured or tabulated enthalpies, which include the vibrations that these energies lack. r²SCAN+rVV10's mean errors, with their shares of the enthalpies' mean size, were 0.17 eV (5%) for 19 sublimations of halides, 0.10 eV (9%) for 13 gaseous dimers and adducts, 0.31 eV (33%) for 9 gas reactions that each exchange two to four F for Cl (half of it from InF₃ alone) and 0.33 eV (35%) for 4 reactions that form gaseous acetylacetonates. In the first two groups its values mostly lie above the enthalpies. On r²SCAN+rVV10's structures the four shares were 4, 8, 50 and 52% in HSE06-D3(BJ); 11, 10, 39 and 46% in rev-vdW-DF2; 43, 42, 41 and 53% in RPBE; 4, 5, 35 and 24% in ωB97M-V.", "Energies are electronic ones, extrapolated to no smearing, with no zero-point, thermal or entropy terms and no spin–orbit coupling. They hold for this slab and coverage, and the slab's size wasn't varied for this case.", "These are differences between minima. No barrier was calculated, nor any decomposition of the ligands, and each gas is the one written molecule, though some would condense or form larger ones."], "values": [{"quantity": "energy to take up the last ligand", "definition": "[the surface with 3 Cl and 1 N₂H₄ on its Y atom and 3 H on its O atoms] + N₂H₄ → [the surface with 3 Cl and 2 N₂H₄ on its Y atom and 3 H on its O atoms]", "eV": {"r²SCAN+rVV10": -0.85, "HSE06-D3(BJ)": -0.77, "rev-vdW-DF2": -0.83, "RPBE": -0.53, "ωB97M-V": -0.93}, "agreement": "The 4 methods with dispersion agree on the sign, and span 0.16 eV, or 19% of r²SCAN+rVV10's value. RPBE, without dispersion, has the same sign as r²SCAN+rVV10."}, {"quantity": "energy for the atom to leave with its ligands", "definition": "[the surface with 3 Cl and 2 N₂H₄ on its Y atom and 3 H on its O atoms] → [the surface without its Y atom and with 3 H in its place] + YCl₃(N₂H₄)₂", "eV": {"r²SCAN+rVV10": 6.31, "HSE06-D3(BJ)": 6.46, "rev-vdW-DF2": 5.66, "RPBE": 3.35, "ωB97M-V": 6.73}, "agreement": "The 4 methods with dispersion agree on the sign, and span 1.07 eV, or 17% of r²SCAN+rVV10's value. RPBE, without dispersion, has the same sign as r²SCAN+rVV10."}, {"quantity": "energy of the whole removal from this site", "definition": "[the starting surface] + 3 HCl + 2 N₂H₄ → [the surface without its Y atom and with 3 H in its place] + YCl₃(N₂H₄)₂", "eV": {"r²SCAN+rVV10": -3.2, "HSE06-D3(BJ)": -3.02, "rev-vdW-DF2": -2.85, "RPBE": -2.65, "ωB97M-V": -3.02}, "agreement": "The 4 methods with dispersion agree on the sign, and span 0.35 eV, or 11% of r²SCAN+rVV10's value. RPBE, without dispersion, has the same sign as r²SCAN+rVV10."}, {"quantity": "energy of the whole removal from the bulk crystal", "definition": "[one Y atom's share of the bulk crystal] + 3 HCl + 2 N₂H₄ → YCl₃(N₂H₄)₂ + 1.5 H₂O", "eV": {"r²SCAN+rVV10": -1.79, "HSE06-D3(BJ)": -1.62, "rev-vdW-DF2": -1.61, "RPBE": -1.77, "ωB97M-V": -1.64}, "agreement": "The 4 methods with dispersion agree on the sign, and span 0.18 eV, or 10% of r²SCAN+rVV10's value. RPBE, without dispersion, has the same sign as r²SCAN+rVV10."}], "notes": ["In the search for the surface with 3 Cl and 1 N₂H₄ on its Y atom and 3 H on its O atoms, the learned potential met a form 1.03 eV below its own lowest, in which a ligand was no longer bonded to the reacting atom, and which DFT didn't calculate. That form was passed over, so the state may be metastable.", "With 3 Cl and 1 N₂H₄, 2 of the surface's own O have changed site. That state's energy includes this, on which the methods can differ much.", "In the search for the surface with 3 Cl and 2 N₂H₄ on its Y atom and 3 H on its O atoms, the learned potential met a form 1.24 eV below its own lowest, in which a ligand was no longer bonded to the reacting atom, and which DFT didn't calculate. That form was passed over, so the state may be metastable.", "With 3 Cl and 2 N₂H₄, 1 Cl lies under the surface, and no way there was calculated. So that state's energy isn't that of binding on top.", "With 3 Cl and 2 N₂H₄, 2 of the surface's own O have changed site. That state's energy includes this, on which the methods can differ much."], "states": {"about": "All of these are r²SCAN+rVV10's, unless a key names another method. An atom's number is its place in the cell, and a bonded neighbour is any atom within about 1.3 times the sum of the covalent radii. A slab's gap and edges are those of the whole thin slab at its k-points, surface states and underside included, so they aren't the material's own. Where a molecule has no bound empty level, its LUMO is a state of its box. The dipole is the whole cell's, and is positive where its positive end is on top. Numbers differ from state to state. Positions are those of the reacting atom, its ligands and their bonded neighbours, or of the atoms around a vacancy, with the vacuum along +z.", "each": [{"state": "the starting surface", "formula": "Y₄₈O₇₂", "bonded_neighbours_Å": {"Y106": "O115 2.18, O80 2.20, O111 2.24, O109 2.24, O88 2.40"}, "bonds_that_tie_it_to_the_surface_Å": {"Y106": [2.18, 2.2, 2.24, 2.24, 2.4]}, "bader_charges_e": {"Y106": 2.19}, "gap_eV": {"r²SCAN+rVV10": 3.51, "HSE06-D3(BJ)": 4.38}, "band_edges_from_the_vacuum_eV": {"r²SCAN+rVV10": {"highest_filled": -5.7, "lowest_empty": -2.19}, "HSE06-D3(BJ)": {"highest_filled": -6.37, "lowest_empty": -1.99}}, "dipole_e_Å": 0.0}, {"state": "the surface with 3 Cl and 1 N₂H₄ on its Y atom and 3 H on its O atoms", "formula": "Y₄₈N₂H₇O₇₂Cl₃", "other_starts_relaxed_by_dft_lie_higher_by_eV": [1.55, 1.82, 1.96, 1.96], "bonded_neighbours_Å": {"Y106": "O109 2.07, O88 2.19, O111 2.24, Cl121 2.81, Cl132 2.93, Cl124 3.05, N126 2.86", "H122": "O80 0.96", "H123": "O115 0.96", "H125": "O120 0.96"}, "bonds_that_tie_it_to_the_surface_Å": {"Y106": [2.07, 2.19, 2.24]}, "ligands'_bonds_to_metal_atoms_Å": ["Cl: Cl121–Y98 2.78, Cl121–Y103 2.83, Cl121–Y106 2.81", "Cl: Cl124–Y99 2.82, Cl124–Y106 3.05", "N₂H₄: N126–Y106 2.86, N127–Y107 2.53", "Cl: Cl132–Y101 2.76, Cl132–Y104 2.74, Cl132–Y106 2.93"], "rise_from_its_starting_place_Å": 0.15, "bader_charges_e": {"Y106": 2.15, "Cl121": -0.8, "Cl124": -0.8, "N126": -0.76, "Cl132": -0.8, "sum over the ligands": -2.38}, "gap_eV": {"r²SCAN+rVV10": 3.55, "HSE06-D3(BJ)": 4.41}, "dipole_e_Å": 0.18}, {"state": "the surface with 3 Cl and 2 N₂H₄ on its Y atom and 3 H on its O atoms", "formula": "Y₄₈N₄H₁₁O₇₂Cl₃", "other_starts_relaxed_by_dft_lie_higher_by_eV": [0.0, 0.26, 1.89, 2.14, 2.18, 2.32, 2.32], "bonded_neighbours_Å": {"Y106": "O111 2.19, O115 2.20, O88 2.38, N126 2.57, N132 2.75, Cl138 2.75, Cl123 2.88, Cl122 3.04", "H121": "O109 0.96", "H124": "O80 0.96", "H125": "O119 0.96"}, "bonds_that_tie_it_to_the_surface_Å": {"Y106": [2.19, 2.2, 2.38]}, "ligands'_bonds_to_metal_atoms_Å": ["Cl: Cl122–Y101 2.91, Cl122–Y104 2.81, Cl122–Y106 3.04", "Cl: Cl123–Y99 2.89, Cl123–Y103 3.06, Cl123–Y106 2.88", "N₂H₄: N126–Y106 2.57", "N₂H₄: N132–Y106 2.75, N133–Y107 2.64", "Cl: Cl138–Y53 2.75, Cl138–Y60 2.76, Cl138–Y68 3.15, Cl138–Y106 2.75"], "rise_from_its_starting_place_Å": 0.9, "bader_charges_e": {"Y106": 2.19, "Cl122": -0.81, "Cl123": -0.81, "N126": -0.78, "N132": -0.76, "Cl138": -0.82, "sum over the ligands": -2.39}, "gap_eV": {"r²SCAN+rVV10": 3.57, "HSE06-D3(BJ)": 4.42}, "band_edges_from_the_vacuum_eV": {"r²SCAN+rVV10": {"highest_filled": -5.09, "lowest_empty": -1.52}, "HSE06-D3(BJ)": {"highest_filled": -5.77, "lowest_empty": -1.35}}, "dipole_e_Å": 0.62}, {"state": "N₂H₄", "formula": "N₂H₄", "other_starts_relaxed_by_dft_lie_higher_by_eV": [0.12], "bader_charges_e": {"N1": -0.69}}, {"state": "the surface without its Y atom and with 3 H in its place", "formula": "Y₄₇H₃O₇₂", "other_starts_relaxed_by_dft_lie_higher_by_eV": [0.07, 0.17], "bonded_neighbours_Å": {"H120": "O108 0.97", "H121": "O110 0.96", "H122": "O114 0.96", "O80": "Y60 2.18, Y53 2.19, Y68 2.25", "O108": "H120 0.97, Y106 2.28, Y99 2.29", "O88": "Y99 2.20, Y68 2.22, Y103 2.22", "O114": "H122 0.96, Y103 2.25, Y98 2.29", "O110": "H121 0.96, Y104 2.28, Y101 2.30"}, "gap_eV": {"r²SCAN+rVV10": 3.47, "HSE06-D3(BJ)": 4.33}, "dipole_e_Å": 0.17}, {"state": "YCl₃(N₂H₄)₂", "formula": "YN₄H₈Cl₃", "other_starts_relaxed_by_dft_lie_higher_by_eV": [0.14], "bonded_neighbours_Å": {"Y1": "N6 2.45, N5 2.51, N11 2.52, Cl3 2.51, Cl2 2.52, Cl4 2.53"}, "bader_charges_e": {"Y1": 2.15, "Cl2": -0.76, "Cl3": -0.76, "Cl4": -0.77, "N5": -0.78, "N11": -0.77}, "homo_lumo_gap_eV": {"r²SCAN+rVV10": 5.77, "HSE06-D3(BJ)": 6.19}}, {"state": "HCl", "formula": "HCl", "bonded_neighbours_Å": {"H1": "Cl2 1.28"}, "bader_charges_e": {"H1": 0.29, "Cl2": -0.29}}, {"state": "H₂O", "formula": "H₂O", "bonded_neighbours_Å": {"H1": "O2 0.96"}, "bader_charges_e": {"H1": 0.57, "O2": -1.14}}]}, "run_times": ["r²SCAN+rVV10 relaxation in our DFT code, with the learned potential PET-MAD choosing the steps, 20 runs (120 to 138 atoms): 65 to 270 s each on 16 vCPUs (AMD EPYC, Intel Xeon, Intel Xeon 6975P-C).", "r²SCAN+rVV10 single point in our DFT code, with a search for lower electronic states, 20 runs (120 to 138 atoms): 119 to 553 s each on 16 vCPUs (AMD EPYC, AMD EPYC 9755, Intel Xeon, Intel Xeon 6975P-C).", "search for low forms with the learned potential PET-MAD and D3(BJ), 26 runs (122 to 150 atoms): 953 to 6,409 s each on 16 vCPUs (AMD EPYC, Intel Xeon).", "search for low forms with the learned potential PET-MAD and D3(BJ) (120 atoms): 2,345 s on 32 vCPUs (AMD EPYC).", "rev-vdW-DF2 single point in our DFT code, with a search for lower electronic states, 5 runs (120 to 138 atoms): 70 to 167 s each on 16 vCPUs (AMD EPYC, Intel Xeon).", "RPBE single point in our DFT code, with a search for lower electronic states, 5 runs (120 to 138 atoms): 60 to 105 s each on 16 vCPUs (AMD EPYC, AMD EPYC 9755, Intel Xeon).", "HSE06-D3(BJ) single point in our DFT code, with a search for lower electronic states, 3 runs (120 to 122 atoms): 18 to 21 s each on one H200.", "ωB97M-V single point in our DFT code, with a search for lower electronic states, 2 runs (120 to 122 atoms): 44 to 51 s each on one H200.", "HSE06-D3(BJ) single point in our DFT code, with a search for lower electronic states, 2 runs (132 to 138 atoms): 24 to 26 s each on one H100.", "ωB97M-V single point in our DFT code, with a search for lower electronic states, 3 runs (122 to 138 atoms): 59 to 75 s each on one H100.", "search for a molecule's low forms with the learned potential OrbMol-v2, 4 runs (2 to 16 atoms): 8 to 41 s each on 8 vCPUs (AMD EPYC).", "r²SCAN+rVV10 relaxation of a molecule in our DFT code, with the learned potential OrbMol-v2 choosing the steps, 6 runs (2 to 16 atoms): 13 to 74 s each on 16 vCPUs (AMD EPYC, Intel Xeon).", "r²SCAN+rVV10 single point of a molecule in our DFT code, with a search for lower electronic states, 4 runs (2 to 6 atoms): 27 to 37 s each on 8 vCPUs (AMD EPYC).", "rev-vdW-DF2 single point of a molecule in our DFT code, with a search for lower electronic states, 3 runs (2 to 6 atoms): 18 to 45 s each on 8 vCPUs (AMD EPYC).", "RPBE single point of a molecule in our DFT code, with a search for lower electronic states, 3 runs (2 to 6 atoms): 9 to 24 s each on 8 vCPUs (AMD EPYC).", "HSE06-D3(BJ) single point of a molecule in our DFT code, with a search for lower electronic states, 3 runs (2 to 6 atoms): 17 to 21 s each on 8 vCPUs (AMD EPYC).", "ωB97M-V single point of a molecule in our DFT code, with a search for lower electronic states, 3 runs (2 to 6 atoms): 60 to 74 s each on 8 vCPUs (AMD EPYC).", "r²SCAN+rVV10 single point of a molecule in our DFT code, with a search for lower electronic states, 2 runs (16 atoms): 91 to 110 s each on 16 vCPUs (Intel Xeon).", "rev-vdW-DF2 single point of a molecule in our DFT code, with a search for lower electronic states (16 atoms): 63 s on 16 vCPUs (Intel Xeon).", "RPBE single point of a molecule in our DFT code, with a search for lower electronic states (16 atoms): 17 s on 16 vCPUs (AMD EPYC).", "HSE06-D3(BJ) single point of a molecule in our DFT code, with a search for lower electronic states (16 atoms): 10 s on one H100.", "ωB97M-V single point of a molecule in our DFT code, with a search for lower electronic states (16 atoms): 31 s on one H100.", "r²SCAN+rVV10 single point of the bulk crystal in our DFT code, with a search for lower electronic states (40 atoms): 28 s on 16 vCPUs (AMD EPYC).", "rev-vdW-DF2 single point of the bulk crystal in our DFT code, with a search for lower electronic states (40 atoms): 12 s on 16 vCPUs (AMD EPYC).", "RPBE single point of the bulk crystal in our DFT code, with a search for lower electronic states (40 atoms): 16 s on 16 vCPUs (AMD EPYC).", "HSE06-D3(BJ) single point of the bulk crystal in our DFT code, with a search for lower electronic states (40 atoms): 26 s on one H200.", "ωB97M-V single point of the bulk crystal in our DFT code, with a search for lower electronic states (40 atoms): 66 s on one H200."]}